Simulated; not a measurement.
{"formula": "LiYCr2O8", "space_group": "I-4m2", "property": "orbital make-up of the electronic states", "method": {"name": "r²SCAN, with Löwdin's projections of the states", "program": "our DFT code", "known_error": "In our tests on 61 crystals, our DFT code and VASP agreed within 0.05 eV on a centre and 1 point on a share nine times in ten, but another choice of orbitals often changes a share by 10 to 60% of itself, and typically moves a centre by 0.1 eV, or by 0.3 for an early metal's d and 0.7 for a metal's p."}, "notes": ["Our DFT code projects the states on free atoms' orbitals, made orthogonal by Löwdin's method, and our own script averages over energy, so counts and shares are approximate.", "A shell's centre is the mean energy of the middle 80% of its filled states, over all its element's atoms, and its marks are the means around their 10% and 90% points. Its count includes its share of the bonds, so a formally empty shell has one too.", "What a shell has below the lowest energy that is counted, as in the 2s bands of N, O and F, is left out, so its count can be short.", "Energies are from the valence-band top, and states are counted down to −12 eV. A shell may have gaps between its marks, so its centre is a mean and needn't be a level. Weight in a distant band can pull a mark far out, and the centre too.", "The shares of the highest filled and the lowest empty state are means over any states that are degenerate with them. Those within 0.3 eV can differ, since a flatter band nearby can outweigh that state.", "The rest of the states lies in shells that aren't named, such as most elements' outer s, or in no orbital, as between the atoms. Most metals' empty p shells aren't projected on, so their neighbours' counts and shares take in part of that weight.", "The d shell of Y is wide enough to take in part of the neighbours' states, so its weight in the filled states can be too high.", "The remaining notes are on the crystal's structure and ground state.", "The gap in r²SCAN is typically 20 to 30% too narrow, by our tests."], "structure": {"cell": {"a": 7.042, "c": 6.145}, "sites": [["Li", "2a", 0, 0, 0], ["Y", "2c", 0, 0.5, 0.25], ["Cr", "2b", 0, 0, 0.5], ["Cr", "2d", 0, 0.5, 0.75], ["O", "8i", 0.1863, 0, 0.6584], ["O", "8i", 0.3172, 0, 0.0838]], "relaxed_in": "r²SCAN", "starting_structure": "a calculated one, made by putting other elements into a structure from the Materials Project or the Crystallography Open Database and relaxing it with the learned potential PET-OMat"}, "values": {"filled_shells": {"Y 4d": {"electrons_per_atom": 1.1, "centre_eV": -2.85, "lower_mark_eV": -4.4, "upper_mark_eV": -1.0}, "Cr 3d": {"electrons_per_atom": 3.9, "centre_eV": -3.74, "lower_mark_eV": -4.4, "upper_mark_eV": -2.7}, "O 2p": {"electrons_per_atom": 4.7, "centre_eV": -2.11, "lower_mark_eV": -4.1, "upper_mark_eV": -0.4}}, "shares_within_0.3_eV_of_the_valence_band_top_percent": {"O 2p": 98, "the rest": 1}, "shares_within_0.3_eV_of_the_conduction_band_bottom_percent": {"Cr 3d": 53, "O 2p": 29, "Y 4d": 13, "the rest": 5}, "shares_of_the_highest_filled_state_percent": {"O 2p": 99, "the rest": 1}, "shares_of_the_lowest_empty_state_percent": {"Cr 3d": 55, "O 2p": 24, "Y 4d": 17, "the rest": 4}}, "ground_state": {"method": "r²SCAN", "program": "our DFT code", "energy_above_hull_meV_per_atom": 3, "magnetic_order": "none"}, "run_times": {"this_property": ["Our DFT code, r²SCAN single point with density of states (12 atoms, 6×6×6 k-mesh, 12×12×12 k-mesh for the density of states): 14 s on 16 vCPUs (AMD EPYC)."]}}